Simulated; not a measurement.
{"formula": "BiAlBr6", "space_group": "P-1", "property": "Seebeck coefficient against doping and temperature", "of": {"carriers": "electrons"}, "method": {"name": "Boltzmann equation at a constant relaxation time, on HSE06's bands with spin–orbit coupling, as our own script fitted them to its levels and r²SCAN's", "program": "The DFT code and BoltzTraP2 26.3.1", "known_error": "In our only tests with gaps over 1 eV in r²SCAN, on three oxides and TiCoSb, whose gaps reach 2.2 eV, it fell short of all 14 measured coefficients, typically by a third. Our checks add no k-points between the lines that a note describes, so a value can occasionally be off by several times what they show, above all where many bands cross near an edge, as in a supercell."}, "notes": ["Each mass is that of one parabolic band with as many electrons and the same conductivity or Seebeck coefficient.", "The values without an axis are for grains of all orientations side by side. In so low a symmetry the axes are the conductivity's principal ones, which are found anew at each doping and temperature.", "While one sign of carrier conducts, the coefficient depends on how the relaxation time changes with energy, and not on its length. The second set of values has scattering in proportion to the density of states, which in doped crystals missed measurements by more, nearly always falling short, and sometimes had the wrong sign.", "The highest power factor is sought among the dopings of 10¹⁷ to 10²¹ per cm³ that give the coefficient the carriers' own sign, and leave the Fermi level within 0.5 eV of the gap.", "Doping only moves the Fermi level in the static crystal's bands, which is crude at 10²¹ per cm³. Phonon drag and polarons are left out, and whether the crystal can be so doped or so heated isn't calculated.", "The remaining notes are on the crystal's structure and ground state.", "Without spin–orbit coupling, the gap in r²SCAN+rVV10 of a compound of Pb, Bi or Po can be far wider than the real one, as it is in PbTe and Bi₂Te₃.", "With spin–orbit coupling a gap in r²SCAN+rVV10 is usually too narrow, so it needn't be nearer the real one than the gap without."], "values": {"net_doping_per_cm3": [1e+18, 1e+19, 1e+20, 1e+21], "seebeck_coefficient_microvolt_per_K": {"300 K": [-597, -399, -209, -42], "600 K": [-661, -463, -265, -61], "900 K": [-682, -484, -284, -71]}, "seebeck_coefficient_with_scattering_by_density_of_states_microvolt_per_K": {"300 K": [-539, -342, -155, -12], "600 K": [-619, -421, -224, -32], "900 K": [-652, -454, -256, -49]}, "seebeck_coefficient_by_axis_microvolt_per_K": {"best conducting": {"300 K": [-596, -398, -208, -41], "600 K": [-660, -462, -264, -58], "900 K": [-680, -482, -282, -68]}, "second": {"300 K": [-600, -403, -212, -40], "600 K": [-663, -465, -267, -62], "900 K": [-684, -486, -286, -74]}, "third": {"300 K": [-597, -399, -207, -56], "600 K": [-666, -468, -270, -73], "900 K": [-690, -492, -293, -83]}}, "conductivity_over_relaxation_time_1e18_per_ohm_m_s": {"300 K": [0.015, 0.15, 1.4, 9.8], "600 K": [0.011, 0.11, 1.0, 7.1], "900 K": [0.0079, 0.079, 0.76, 5.3]}, "conductivity_over_relaxation_time_by_axis_1e18_per_ohm_m_s": {"best conducting": {"300 K": [0.03, 0.3, 2.9, 20], "600 K": [0.022, 0.22, 2.1, 14], "900 K": [0.016, 0.16, 1.5, 10]}, "second": {"300 K": [0.01, 0.1, 0.98, 6.8], "600 K": [0.0075, 0.075, 0.72, 5.0], "900 K": [0.0055, 0.055, 0.53, 3.7]}, "third": {"300 K": [0.0048, 0.048, 0.45, 3.1], "600 K": [0.0035, 0.035, 0.34, 2.4], "900 K": [0.0026, 0.026, 0.25, 1.8]}}, "fermi_level_above_the_conduction_band_bottom_eV": {"300 K": [-0.12, -0.06, 0.01, 0.13], "600 K": [-0.29, -0.18, -0.05, 0.11], "900 K": [-0.49, -0.31, -0.13, 0.09]}, "conductivity_mass_in_electron_masses": {"300 K": [1.9, 1.9, 2.0, 2.9], "600 K": [2.6, 2.6, 2.7, 3.9], "900 K": [3.6, 3.6, 3.7, 5.3]}, "seebeck_mass_in_electron_masses": {"300 K": [2.2, 2.2, 2.2, 1.4], "600 K": [1.8, 1.8, 1.8, 1.0], "900 K": [1.4, 1.4, 1.4, 0.82]}, "highest_power_factor_over_relaxation_time_1e10_W_per_m_K2_s": {"300 K": 6.8, "600 K": 8.6, "900 K": 7.5}, "doping_at_that_power_factor_per_cm3": {"300 K": 2e+20, "600 K": 2e+20, "900 K": 3e+20}, "seebeck_coefficient_at_that_power_factor_microvolt_per_K": {"300 K": -159, "600 K": -192, "900 K": -200}, "gap_of_these_bands_eV": 2.85}, "structure": {"cell": {"a": 7.604, "b": 7.715, "c": 9.662, "alpha": 103.99, "beta": 102.38, "gamma": 100.58}, "sites": [["Bi", "2i", 0.0196, 0.1968, 0.2075], ["Al", "2i", 0.2253, 0.3198, 0.6563], ["Br", "2i", 0.0869, 0.7588, 0.4597], ["Br", "2i", 0.2033, 0.9328, 0.0936], ["Br", "2i", 0.2102, 0.469, 0.1444], ["Br", "2i", 0.3194, 0.6314, 0.7926], ["Br", "2i", 0.3186, 0.1559, 0.8154], ["Br", "2i", 0.3672, 0.2589, 0.464]], "relaxed_in": "r²SCAN+rVV10", "starting_structure": "a measured one from the Crystallography Open Database"}, "ground_state": {"method": "r²SCAN+rVV10", "program": "dft", "energy_above_hull_meV_per_atom": 1, "magnetic_order": "none"}, "notes_on_the_results": {"notes": ["The bands are r²SCAN's, corrected by a fit to HSE06's own levels at 36 k-points. Near the edges the fit misses a point that is left out of it by about 5 meV, on average.", "The bands have a gap of 2.85 eV, against a gap of 2.26 eV in r²SCAN with spin–orbit coupling.", "Within 0.3 eV of their bottom, the conduction bands have minima at Γ (one valley).", "The sums count the calculated bands' states within 1.2 eV of the band edges, with BoltzTraP2's limit on the Fermi function's argument (fd._FD_XMAX) set to 60. For the second set, our script finds the mean squared velocity at each energy in bins of 0.005 meV, on up to eight randomly shifted k-meshes.", "BoltzTraP2 interpolated the bands from 472 k-points that symmetry leaves distinct, and misses further points near the edges by about 1 meV. The crystal's lattice planes lie up to 9.0 Å apart, so each k-point near a band edge was put on a line of 12 across the zone, at right angles to those planes. As a check, the sums were repeated with lines of half as many, and with a Fourier series that is smoother from one line to the next, each time with other random shifts. That changes the given tables of Seebeck coefficients and conductivities by 1% or less, with a coefficient's size taken as at least 86 μV/K and at most 500."]}, "run_times": {"this_property": ["r²SCAN single point (16 atoms, 18 k-points): 9 s on 4 vCPUs (AMD EPYC).", "r²SCAN single point (16 atoms, 96 k-points): 13 s on 16 vCPUs (AMD EPYC).", "r²SCAN single point with band energies (16 atoms, 18 k-points, bands at 106 k-points): 11 s on 16 vCPUs (AMD EPYC).", "r²SCAN single point with band energies (16 atoms, 18 k-points, bands at 7 k-points): 11 s on 4 vCPUs (AMD EPYC).", "r²SCAN+SOC single point with band energies, 4 runs (16 atoms, 18 k-points): from 14 s (bands at 6 k-points) to 55 s (bands at 79 k-points) on 16 vCPUs (AMD EPYC), summing to 2.0 min.", "Gaussian-process model of a hybrid's correction to the bands, 3 runs: 2 s each on 4 vCPUs (Intel Xeon), summing to 6 s.", "HSE06+SOC single point with band energies, 2 runs (16 atoms, 8 k-points, light settings): 2.3 min (bands at 12 k-points) and 4.3 min (bands at 18 k-points) on 16 vCPUs (AMD EPYC).", "r²SCAN+SOC single point with band energies, 4 runs (16 atoms, 18 k-points): from 59 s (bands at 92 k-points) to 2.4 min (bands at 91 k-points) on 16 vCPUs (Intel Xeon), summing to 7.1 min.", "BoltzTraP2, band interpolation and Boltzmann transport, 3 runs (16 atoms, 17 bands): from 15 s to 26 s (both of those: 472 irreducible k-points) on 4 vCPUs (AMD EPYC), summing to 66 s.", "BoltzTraP2, band interpolation and search for valleys (16 atoms, 17 bands, 111 irreducible k-points): 3 s on 4 vCPUs (AMD EPYC).", "Together these used 4.4 vCPU-hours."]}}